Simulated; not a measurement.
{"material": "amorphous Sb₂₃Te₇₇", "nominal_atomic_percent": {"Sb": 23.0, "Te": 77.0}, "how_its_cells_were_made": "A learned potential (a NEP) cooled 6 melts of about 101 atoms (starting temperature 1200 K) at 0.7 to 2.1 K/ps, under 0.3 GPa, and another, PET-MAD, annealed them. VASP, in r²SCAN+rVV10 without spin, then relaxed each glass's atoms and volume at 0 K. The melts were cooled under a load, which was chosen to bring six trial glasses near their measured densities. So fast a quench leaves more disorder than a real glass has, and the composition may really crystallise or unmix.", "remarks": ["Some of these results are doubtful; see the notes after them."], "cell": "Number 3 of 5. One cell's values scatter about the glass's.", "atoms_in_the_cell": {"Sb": 22, "Te": 75}, "structure": {"method": "A learned potential's quench, last relaxed in r²SCAN+rVV10 by our DFT code.", "cubic_cell_side_angstrom": 15.127, "positions_angstrom": {"Sb": [[9.62, 10.48, 10.83], [4.52, 0.67, 2.95], [8.12, 5.7, 0.2], [7.87, 6.75, 10.72], [0.25, 10.2, 7.77], [5.57, 6.97, 3.61], [14.42, 2.96, 11.13], [3.41, 8.37, 6.87], [2.16, 12.63, 11.12], [5.19, 9.97, 10.7], [1.45, 13.03, 4.28], [14.06, 1.15, 0.3], [4.0, 14.21, 7.19], [1.77, 6.57, 3.33], [8.53, 12.57, 4.55], [10.22, 9.07, 15.02], [11.13, 14.26, 11.28], [14.28, 6.22, 7.56], [7.55, 9.01, 7.33], [13.14, 8.72, 4.03], [12.17, 4.82, 14.34], [9.06, 2.95, 11.24]], "Te": [[14.42, 5.79, 12.65], [9.8, 7.87, 8.97], [14.0, 11.36, 10.43], [10.48, 5.95, 2.32], [7.42, 13.8, 6.99], [0.88, 0.51, 3.15], [6.26, 2.34, 12.28], [3.16, 8.48, 12.36], [11.95, 9.57, 12.79], [11.44, 5.54, 6.56], [2.35, 3.9, 2.58], [8.96, 12.83, 12.37], [5.52, 2.51, 9.35], [7.65, 9.13, 12.53], [14.19, 6.08, 4.18], [12.05, 14.26, 0.65], [1.03, 7.36, 0.43], [7.7, 14.62, 15.11], [12.95, 8.78, 7.05], [8.0, 4.1, 8.89], [13.5, 12.33, 4.27], [1.99, 2.65, 12.81], [5.77, 14.52, 10.8], [0.84, 2.46, 5.27], [3.52, 10.98, 0.64], [11.68, 12.5, 9.11], [12.86, 3.04, 2.13], [12.53, 7.87, 1.04], [9.84, 10.53, 6.08], [11.65, 2.9, 5.89], [6.12, 5.08, 13.1], [2.65, 4.84, 11.2], [8.85, 4.27, 4.17], [6.32, 4.33, 2.2], [14.5, 0.24, 10.29], [1.18, 13.89, 6.93], [1.14, 7.88, 9.08], [4.69, 12.56, 12.55], [4.13, 4.56, 0.44], [4.48, 13.33, 4.37], [9.6, 0.79, 9.54], [5.48, 7.48, 9.14], [1.19, 3.97, 8.98], [1.08, 9.85, 1.61], [7.45, 6.19, 5.63], [13.7, 12.08, 1.13], [7.36, 11.99, 0.7], [13.95, 1.97, 7.1], [12.61, 14.88, 4.08], [1.62, 13.73, 0.66], [10.26, 2.06, 2.15], [10.2, 6.42, 13.01], [1.16, 10.37, 12.62], [10.24, 8.34, 4.04], [9.37, 3.09, 14.84], [7.31, 1.31, 5.78], [13.26, 12.13, 13.14], [3.33, 11.26, 8.79], [5.49, 9.61, 5.2], [11.9, 3.75, 9.81], [3.11, 5.76, 5.89], [1.43, 9.67, 5.2], [0.29, 14.6, 12.88], [7.09, 8.52, 1.79], [10.01, 11.52, 1.47], [12.46, 2.11, 13.24], [10.29, 14.49, 5.67], [12.79, 6.35, 10.11], [7.39, 0.41, 2.64], [0.56, 4.2, 14.74], [4.67, 1.95, 6.46], [4.2, 14.78, 0.35], [3.28, 0.48, 10.04], [7.37, 11.36, 8.98], [4.8, 8.61, 15.07]]}}, "density": {"method": "The volume that VASP's r²SCAN+rVV10 gave after the learned potential's quench.", "known_error": "It was about 4% under the measured density in 32 chalcogenide glasses and films.", "g_per_cm3": 5.88}, "thermal_conductivity": {"method": "Calculated by the harmonic theory of Allen and Feldman, in r²SCAN+rVV10 without spin, by our plane-wave PAW DFT code. That relaxed the cell's atoms again at its volume, to 0.003 eV/Å, and found its force constants by perturbation theory, at 300 eV and Γ. They were interpolated to 4×4×4 wavevectors. The long-ranged forces of the Born charges are left out in this cell, where the filled and empty levels at that k-point, which may be a defect's, lie within 0.5 eV, and the levels there are smeared by 0.05 eV. A mode's diffusivity sums its couplings to the others by the heat flux, and we gave that sum's delta function a Gaussian's standard deviation of 0.26 meV, which is four spacings of the lower half of the modes. The modes have Bose–Einstein statistics, and the structure is frozen at every temperature. Anharmonicity, the long free paths of sound waves, any electrons' heat and a film's interfaces are left out.", "known_error": "It usually reads low, and it failed its check on changes. For about 35 chalcogenide glasses and films at room temperature, it gave a median of about 0.75 of the measured value, and 0.6 to 1.15 for eight in ten. Most bulk selenides read about 0.7, as did Ge₂Sb₂Te₅, the best-measured film, while one laboratory's films and two Te-rich glasses mostly read high. It followed the changes among bulk Ge–Ga–Se glasses, but among like tellurides it did worse than assuming none. Other temperatures are unchecked, and many such glasses soften or crystallise below 600 K.", "cautions": ["Some of these results are doubtful; see the notes after them."], "at_300_k_w_per_m_k": 0.153, "along_x_y_and_z_at_300_k_w_per_m_k": [0.159, 0.143, 0.156], "by_temperature_w_per_m_k": {"100 K": 0.143, "150 K": 0.149, "200 K": 0.151, "250 K": 0.152, "300 K": 0.153, "400 K": 0.153, "500 K": 0.154, "600 K": 0.154}, "notes_on_the_results": {"cautions": ["In this cell, some interpolated modes away from Γ are imaginary, and are left out."]}}, "notes_on_the_results": {"remarks": ["3 of the 6 melts showed Bragg peaks at first, and ended amorphous only when cooled again, faster.", "1 of the 6 melts ended with crystallites or stacked layers, and is left out."]}, "run_times": ["r²SCAN+rVV10 relaxation, perturbation theory and Allen–Feldman sums in our DFT code (97 atoms): 2,887 s on 16 vCPUs (AMD EPYC)."]}